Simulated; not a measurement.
{"molecule": "NHtBu", "what": "The cross section and rate for the ionisation of tert-butylaminyl radical by electrons, with its polarisability, in the gas", "formula": "C4H10N", "smiles": "CC(C)(C)[NH]", "about": "Each species is calculated as one molecule in vacuum, in its lowest form found. Molecules are chosen to fill series, and some have never been made.", "method": {"structure": "The lowest form found of the neutral, a doublet, from starts that the learned potential OrbMol-v2 proposed. It was relaxed in ωB97X-D3(BJ), in PySCF.", "cross_section": "The binary-encounter-Bethe (BEB) model of Kim and Rudd (Phys. Rev. A 50, 3954), a formula with no fitted constant, on the binding and kinetic energies of Hartree–Fock orbitals from PySCF 2.15.1. Those are in def2-TZVP. The level with the largest share (72%) of the orbital that ωB97X-D3(BJ)'s ion lacks is moved to ωB97M-V's vertical ionisation energy, as is any that lies above that, and the others keep Hartree–Fock's energies, which are often too deep. The rates depend strongly on those levels, so they're rougher than the peak. It's the total over all the ions that a collision gives, but leaves out excitation followed by autoionisation. Orbitals of like energies are listed together.", "on_G₀W₀'s_levels": "The same sum, on ωB97X-D3(BJ)'s orbitals in that basis, with their binding energies from PySCF's G₀W₀ (density-fitted, by analytic continuation), and with no level moved. Each estimates a band of the photoelectron spectrum, without spin–orbit coupling, though beyond about 20 eV a real band often breaks up into satellites. Levels that DFT puts deeper than 40 eV only keep DFT's energies, and are marked so. A level's make-up is Löwdin's, in the free atoms' orbitals. Each spin has levels of its own, which only roughly stand for the ion's multiplets.", "dipole_and_polarisability": "ωB97M-V without its VV10 term, in PySCF, with all electrons in x2c-TZVPPall and diffuse functions. The polarisability is the electronic part alone, from the dipole in small static fields."}, "checks_against_measurements": ["On 13 measured peak cross sections of main-group molecules (etchants, CO2 and halides of Si, Ga, Ge and Sn), BEB on Hartree–Fock's levels is off by a mean of 1.54 Å² (20.6%), and it misses the limits that were set beforehand (20% in values, 50% in their differences, and 85% of those with the right sign). Its mean signed error is -9.8%, and its largest is 3.71 Å². Its differences between related molecules are 38% off, and 10 of the 11 that are clearly not zero have the right sign. On those 13, BEB on G₀W₀'s levels is off by 22.7%, and misses the limits too. On 7 more (alcohols, oxides of nitrogen and C2H2), which are too few to judge, the two are off by 12.5% and 20.6%, or 16.1% and 19.5% with a rough value for SiMe4.", "The rates, and the cross sections away from the peak, aren't checked.", "On 240 measured photoelectron bands up to 20 eV, of 50 small closed-shell molecules with no metal (matched in order), G₀W₀ is off by a mean of 0.24 eV (1.6%) and at most 1.0 eV, which passes the limit of 3% that was set beforehand. On 58 measured first bands of closed shells, many with heavy atoms, G₀W₀ is off by a mean of 0.15 eV (1.3%) and at most 0.5 eV, which passes the limit of 3% that was set beforehand. Radicals' aren't checked.", "On 16 measured polarisabilities (of hydrides, halides, three metallocenes and OsO4), ωB97M-V is off by a mean of 0.31 Å³ (3.6%), which passes the limit of 6% that was set beforehand, as do its trends. It had no case like this one, so this counts as unchecked."], "doubts": ["Some of these results are doubtful; see the notes after them."], "vertical_ionisation_energy_eV": {"ωB97M-V": 9.75, "PBE0-D3(BJ)": 9.69, "r²SCAN-D4": 9.6, "B2GP-PLYP-D3(BJ)": 9.86, "CCSD(T)": 9.89}, "Hartree–Fock_orbitals_[binding_eV,kinetic_eV,electrons]": [[11.1, 43.8, 1], [11.7, 44.7, 1, "moved to the ionisation energy"], [11.9, 43.0, 1], [12.9, 34.6, 2], [13.2, 36.4, 1], [13.8, 34.1, 2], [14.1, 28.5, 2], [14.1, 32.1, 1], [14.9, 27.5, 2], [15.2, 28.5, 2], [16.4, 26.8, 2], [16.8, 28.9, 2], [17.4, 29.7, 2], [20.2, 37.8, 2], [25.5, 34.7, 4], [26.6, 42.9, 1], [28.0, 41.5, 1], [31.3, 40.2, 1], [33.0, 47.1, 1], [305.6, 435.9, 8], [423.4, 602.1, 2]], "BEB_cross_section_Å²": {"10 eV": 0.0135, "12 eV": 0.173, "15 eV": 0.933, "20 eV": 3.55, "30 eV": 7.73, "50 eV": 11.4, "70 eV": 12.3, "100 eV": 12.2, "200 eV": 9.76, "500 eV": 5.76, "1000 eV": 3.5}, "its_peak": {"eV": 78, "Å²": 12.4}, "BEB_rate_coefficient_for_Maxwellian_electrons_m³_per_s": {"kT = 2 eV": {"value": 1.5e-16, "with_the_methods'_highest_and_lowest_ionisation_energies": [1.5e-16, 1.6e-16]}, "kT = 3 eV": {"value": 1.6e-15, "with_the_methods'_highest_and_lowest_ionisation_energies": [1.5e-15, 1.6e-15]}, "kT = 5 eV": {"value": 1.2e-14, "with_the_methods'_highest_and_lowest_ionisation_energies": [1.2e-14, 1.2e-14]}, "kT = 10 eV": {"value": 7.5e-14, "with_the_methods'_highest_and_lowest_ionisation_energies": [7.5e-14, 7.5e-14]}}, "on_G₀W₀'s_levels": {"G₀W₀_levels_[binding_eV,kinetic_eV,electrons,make-up]": [[10.2, 47.1, 2, "68% N 2p"], [10.8, 45.8, 1, "57% N 2p, 25% C 2p"], [12.3, 35.4, 3, "66% C 2p, 24% H 1s"], [12.7, 34.0, 1, "58% C 2p, 29% H 1s"], [13.2, 34.2, 2, "46% C 2p, 34% H 1s"], [13.4, 29.2, 2, "57% C 2p, 41% H 1s"], [14.3, 28.3, 4, "56% C 2p, 34% H 1s"], [15.5, 27.9, 4, "64% C 2p, 25% H 1s"], [16.2, 29.9, 2, "54% C 2p, 24% H 1s"], [18.4, 38.7, 2, "29% H 1s, 26% C 2p"], [22.6, 35.6, 4, "48% C 2s, 32% H 1s"], [23.7, 43.6, 1, "27% N 2s, 27% C 2s"], [24.4, 43.2, 1, "36% C 2s, 22% H 1s"], [27.3, 41.9, 1, "43% C 2s, 25% N 2s"], [28.1, 45.5, 1, "37% N 2s, 33% C 2s"], [279.7, 435.5, 8, "99% C 1s", "DFT's"], [392.2, 601.4, 2, "100% N 1s", "DFT's"]], "BEB_cross_section_Å²": {"12 eV": 0.227, "15 eV": 1.36, "20 eV": 4.44, "30 eV": 9.06, "50 eV": 12.9, "70 eV": 13.8, "100 eV": 13.5, "200 eV": 10.7, "500 eV": 6.26, "1000 eV": 3.79}, "its_peak": {"eV": 75, "Å²": 13.8}, "BEB_rate_coefficient_for_Maxwellian_electrons_m³_per_s": {"kT = 2 eV": 2.1e-16, "kT = 3 eV": 2e-15, "kT = 5 eV": 1.5e-14, "kT = 10 eV": 8.8e-14}, "agreement": "Its first level, at 10.22 eV, is 5% above ωB97M-V's vertical ionisation energy. Its peak is 11% above that on Hartree–Fock's levels, and its rate at kT = 3 eV is 30% above theirs."}, "in_ωB97M-V": {"dipole_moment_D": 1.94, "mean_polarisability_Å³": 9.05}, "atoms_in_ωB97X-D3(BJ)_Å": "C 0.000 0.000 0.000; C -1.401 -0.052 -0.637; C -2.164 -1.289 -0.152; C -2.182 1.230 -0.293; N -1.258 -0.142 -2.083; H 0.587 -0.888 -0.280; H -0.082 0.028 1.098; H 0.551 0.898 -0.325; H -2.299 -1.269 0.942; H -1.615 -2.204 -0.421; H -3.155 -1.336 -0.627; H -2.339 1.300 0.795; H -3.168 1.228 -0.783; H -1.634 2.129 -0.619; H -0.744 0.700 -2.373", "notes_on_the_results": {"doubts": ["In ωB97M-V, NHtBu⁺ at the neutral's structure is a mixture of spins (⟨S²⟩ is 0.22, against 0.00 for a pure singlet), and no energy is corrected for that."]}, "run_times": ["ωB97X-D3(BJ) relaxations of a neutral species, with its vibrations, and its single points in four functionals and with spin–orbit coupling, and its ions at that structure, its Hartree–Fock orbitals and its dipole in small fields, in PySCF (15 atoms): 925 s on 4 vCPUs (AMD EPYC).", "ωB97X-D3(BJ) single points of a neutral and its cation, with the neutral's Hartree–Fock orbitals and G0W0 levels, in PySCF (15 atoms): 88 s on 4 vCPUs (AMD EPYC)."]}